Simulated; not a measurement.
{"material": "Eu on ZnO(10-10)", "family": "contacts to zinc oxide and gallium oxide", "design": {"semiconductor": "ZnO", "face": "(10-10)", "contact": "Eu"}, "name": "Eu on ZnO(10-10)", "semiconductor": "ZnO", "semiconductor_face": "(10-10)", "contact": "Eu", "contact_structure": "bcc", "contact_space_group": "Im-3m", "spin": "collinear, started from parallel moments", "terminating_element": null, "segregated_element": null, "method": "Periodic cells of alternating semiconductor and contact, each with two interfaces and its own orientation of the contact, which takes the strain. The learned potential PET-MAD chose each cell's endings and arrangement. Our DFT code then relaxed all but the semiconductor's middle in r²SCAN (PAW, 480 eV). That build's own runs of the bulk crystals set its energies and levels against tables of the crystals' lattices, energies of formation and HSE06 band edges. Those tables and the comparison with measurements were made beforehand, with older builds of our DFT code. A barrier joins r²SCAN's Fermi level to the bulk's HSE06 band edges through the electrostatic potential in that middle, with spin–orbit coupling in the valence edge. It and the interface energy are means of the cell's two interfaces. The interface energy is against the bulk semiconductor and the strained contact, whose strain energy is r²SCAN's, at the chemical potentials given, which are in the middle of any range that is left free, and against the pure element for any added atoms. What any stress in that crystal adds to their difference is taken out. The comparison with measurements doesn't test that strain energy. The interface energy with no reservoir has each cell at the potentials that favour it least, of those that the two crystals allow. A relaxation has settled once its forces are under 0.12 eV/Å and the next step promises under 0.03 eV, or once they are under 0.35 eV/Å and two steps have gained under 0.03 eV.", "check_against_measurements": {"summary": "This method failed its comparison with measurements on such contacts. Against published electron barriers of 28 contacts on ZnO and β-Ga₂O₃, it was 0.57 eV off (root mean square), and 0.28 eV too low on average. The difference between two contacts was 0.75 eV off, which is worse than the 0.25 eV of predicting none, as it makes barriers vary with the metal far more than measured ones do. Compounds and interface energies are unchecked. That comparison came before the search was made to favour stoichiometric faces, and a rerun of most of its cases was still worse than predicting none. The calculated gaps of ZnO and β-Ga₂O₃ are only 2.50 and 4.19 eV, against a measured 3.35 (as quoted in Allen's thesis, University of Canterbury, 2008) and 4.88 (as quoted by Mock et al., Physical Review B 96, 245205, 2017), so hole barriers are probably too low. So these values are this method's, and aren't known to be a real contact's.", "properties": {}}, "notes": ["every interface is clean and at 0 K; the search lets the outer 3 to 4 Å of each crystal mix, which for a reactive metal can take up most or all of the contact, as that may be only 11 Å thick", "the search is short and can miss the lowest arrangement, and the barriers have no image lowering or band bending", "the k-mesh is shifted to leave out the zone's centre, so states at a band's very edge aren't sampled; a negative barrier means that the Fermi level lies in the band, and its size is rough", "VASP supplied the band edges' small steps from the k-mesh to the true extrema, and the spin–orbit shift", "the learned potential was given Sr in place of Eu", "in choosing the cells, any more or less O than a stoichiometric face has was priced at whichever end of the semiconductor's range of chemical potentials favours it least"], "caution": "Some of these results are doubtful; see the notes after them.", "electron_barrier_eV": -0.19, "hole_barrier_eV": 2.69, "hse06_band_gap_eV": 2.5, "interface_energy_J_per_m2": -3.89, "interface_energy_with_no_reservoir_J_per_m2": -3.11, "values_are": "means over the cells", "cells_without_a_result": 0, "barrier_standard_error_eV": 0.21, "barrier_standard_error_is": "from the difference between a cell's two interfaces", "chemical_potentials_against_the_elements_eV": {"Zn": -1.64, "O": -1.64, "Eu": 0.0}, "cells": [{"contact_face": "(211)", "contact_strains_percent": [-0.3, -6.6], "area_angstrom2": 67.7, "formula": "Eu21O66Zn62", "electron_barrier_eV": -0.25, "hole_barrier_eV": 2.75, "interface_energy_J_per_m2": -4.05, "rough_electron_barriers_at_the_semiconductors_upper_and_lower_faces_from_the_field_in_its_middle_eV": [0.11, -0.61], "k_mesh": [4, 2, 1], "largest_force_eV_per_angstrom": 0.101, "relaxation_settled": true, "thickest_mixed_layer_angstrom": 7.0, "contact_atoms": 21, "contact_atoms_over_3.6_angstrom_from_the_semiconductors": 0, "structure_from_the_learned_potential": {"lattice_angstrom": [[3.239, 5.226, 0.0], [-9.716, 5.226, 0.0], [-0.232, -4.114, 34.042]], "species": ["O", "O", "Zn", "Eu", "Zn", "O", "Eu", "O", "O", "Eu", "Eu", "Eu", "Zn", "Zn", "O", "O", "O", "O", "Zn", "Zn", "O", "O", "O", "O", "Zn", "Zn", "Zn", "Zn", "Zn", "O", "Zn", "O", "Zn", "O", "Zn", "O", "Zn", "O", "Zn", "O", "Zn", "O", "Zn", "O", "Zn", "O", "Zn", "O", "Zn", "O", "Zn", "O", "Zn", "O", "Zn", "O", "Zn", "O", "Zn", "O", "Zn", "O", "Zn", "O", "Zn", "O", "Zn", "O", "Zn", "O", "Zn", "O", "Zn", "O", "Zn", "O", "Zn", "O", "Zn", "O", "Zn", "O", "Zn", "O", "Zn", "O", "Zn", "O", "Zn", "O", "Zn", "O", "Zn", "Zn", "Zn", "Zn", "O", "O", "O", "O", "O", "O", "Zn", "O", "Zn", "O", "Zn", "Zn", "Zn", "Zn", "O", "Zn", "Zn", "O", "O", "O", "Zn", "O", "O", "O", "O", "Zn", "Zn", "Eu", "Eu", "Eu", "O", "Eu", "Zn", "Zn", "O", "O", "Eu", "Zn", "Zn", "Zn", "Eu", "Eu", "Eu", "Eu", "Eu", "O", "O", "Eu", "Eu", "Eu", "Eu", "Eu", "Eu"], "cartesian_positions_angstrom": [[-1.702, 7.564, -12.061], [-3.206, 4.625, -13.629], [0.59, 3.152, -12.499], [-1.655, 5.26, -11.193], [-7.511, 5.478, -9.943], [-3.26, 5.789, -9.516], [1.535, 3.643, -9.469], [-9.61, 5.234, -9.594], [-0.021, 5.678, -9.434], [-4.997, 7.408, -9.329], [-1.384, 1.9, -9.224], [-1.643, 7.814, -9.309], [-6.528, 5.108, -7.664], [-3.249, 5.152, -7.644], [-6.48, 8.318, -7.531], [0.0, 3.171, -7.545], [-3.254, 8.274, -7.501], [-3.235, 3.126, -7.573], [-6.323, 10.274, -7.476], [-0.1, 5.199, -7.489], [-4.882, 5.761, -6.65], [1.668, 5.836, -6.723], [-1.679, 5.82, -6.577], [-8.065, 5.77, -6.519], [-8.097, 7.74, -6.502], [-1.637, 2.632, -6.448], [-4.858, 7.739, -6.42], [-1.634, 7.811, -6.418], [-1.628, 5.249, -4.648], [-1.619, 3.265, -4.66], [1.626, 5.245, -4.71], [1.615, 3.261, -4.709], [-4.86, 5.26, -4.696], [-4.852, 3.274, -4.649], [-8.091, 5.222, -4.618], [-4.859, 8.47, -4.658], [-3.239, 2.62, -3.74], [-0.0, 5.866, -3.74], [-0.0, 2.62, -3.74], [-0.0, 0.64, -3.74], [-3.239, 7.846, -3.74], [-3.239, 5.866, -3.74], [-6.478, 7.846, -3.74], [-6.478, 5.866, -3.74], [-0.0, 5.233, -1.87], [-0.0, 3.253, -1.87], [-0.0, 0.008, -1.87], [-6.478, 8.479, -1.87], [-3.239, 5.233, -1.87], [-3.239, 3.253, -1.87], [-6.478, 5.233, -1.87], [-3.239, 8.479, -1.87], [-1.619, 2.62, -0.935], [1.619, 5.866, -0.935], [1.619, 2.62, -0.935], [-8.097, 5.866, -0.935], [-4.858, 2.62, -0.935], [-1.619, 5.866, -0.935], [-4.858, 7.846, -0.935], [-4.858, 5.866, -0.935], [1.619, 5.233, 0.935], [1.619, 3.253, 0.935], [-8.097, 5.233, 0.935], [-4.858, 8.479, 0.935], [-1.619, 5.233, 0.935], [-1.619, 3.253, 0.935], [-4.858, 5.233, 0.935], [-4.858, 3.253, 0.935], [-0.0, 2.62, 1.87], [-0.0, 0.64, 1.87], [-6.478, 7.846, 1.87], [-6.478, 5.866, 1.87], [-3.239, 2.62, 1.87], [-0.0, 5.866, 1.87], [-3.239, 7.846, 1.87], [-3.239, 5.866, 1.87], [-0.0, 0.008, 3.74], [-6.478, 8.479, 3.74], [-6.478, 5.233, 3.74], [-3.239, 8.479, 3.74], [-0.0, 5.233, 3.74], [-0.0, 3.253, 3.74], [-3.239, 5.233, 3.74], [-3.239, 3.253, 3.74], [1.622, 2.612, 4.661], [-8.096, 5.858, 4.674], [-4.864, 7.851, 4.675], [-4.86, 5.869, 4.667], [-1.621, 2.628, 4.668], [1.615, 5.875, 4.656], [-4.853, 2.626, 4.664], [-1.615, 5.87, 4.659], [1.591, 5.208, 6.485], [-1.592, 5.218, 6.496], [-4.88, 5.226, 6.518], [-8.078, 5.222, 6.531], [1.619, 3.236, 6.543], [-4.891, 8.466, 6.568], [-4.808, 3.242, 6.546], [-1.618, 3.24, 6.561], [-3.222, 5.869, 7.386], [-0.025, 0.622, 7.404], [-3.232, 7.862, 7.42], [-6.478, 5.858, 7.494], [0.009, 2.598, 7.455], [0.003, 5.84, 7.497], [-6.502, 7.834, 7.532], [-3.215, 2.602, 7.52], [-3.204, 5.201, 9.168], [3.115, 5.165, 9.179], [-3.099, 8.493, 9.254], [0.019, 5.102, 9.3], [-6.414, 5.253, 9.376], [-6.688, 8.432, 9.437], [0.024, 3.129, 9.361], [-3.152, 3.19, 9.472], [-1.633, 7.694, 10.166], [-4.748, 5.734, 10.28], [-8.194, 5.624, 10.265], [-1.614, 5.69, 10.327], [1.566, 5.784, 10.375], [-8.183, 7.642, 10.46], [-1.5, 2.619, 10.459], [-4.788, 8.028, 10.805], [-3.537, 4.704, 12.007], [-0.038, 0.032, 12.113], [-1.682, 7.99, 12.151], [-0.082, 6.132, 12.274], [1.501, 2.529, 13.369], [-0.867, 3.187, 12.968], [-5.15, 8.722, 13.314], [1.836, 5.778, 14.136], [-2.91, 8.261, 14.074], [-5.996, 7.076, 14.292], [-1.733, 5.048, 14.856], [0.671, 4.255, 15.04], [-9.064, 4.92, 15.227], [-2.166, 2.109, 15.829], [-7.572, 7.438, 17.359], [-0.959, 4.889, 18.08], [-4.321, 5.523, 16.645], [-8.683, 5.413, 17.539], [-1.754, 2.654, 18.298], [-0.803, 0.554, 18.978], [-3.443, 2.878, 19.944], [-7.471, 3.758, 18.806], [0.312, 3.456, 21.052], [-2.416, 5.787, 21.64], [-6.427, 6.32, 21.794]]}, "structure_relaxed_in_r2scan": {"lattice_angstrom": [[3.239, 5.226, 0.0], [-9.716, 5.226, 0.0], [-0.512, -4.079, 33.349]], "species": ["O", "O", "Zn", "Eu", "Zn", "O", "Eu", "O", "O", "Eu", "Eu", "Eu", "Zn", "Zn", "O", "O", "O", "O", "Zn", "Zn", "O", "O", "O", "O", "Zn", "Zn", "Zn", "Zn", "Zn", "O", "Zn", "O", "Zn", "O", "Zn", "O", "Zn", "O", "Zn", "O", "Zn", "O", "Zn", "O", "Zn", "O", "Zn", "O", "Zn", "O", "Zn", "O", "Zn", "O", "Zn", "O", "Zn", "O", "Zn", "O", "Zn", "O", "Zn", "O", "Zn", "O", "Zn", "O", "Zn", "O", "Zn", "O", "Zn", "O", "Zn", "O", "Zn", "O", "Zn", "O", "Zn", "O", "Zn", "O", "Zn", "O", "Zn", "O", "Zn", "O", "Zn", "O", "Zn", "Zn", "Zn", "Zn", "O", "O", "O", "O", "O", "O", "Zn", "O", "Zn", "O", "Zn", "Zn", "Zn", "Zn", "O", "Zn", "Zn", "O", "O", "O", "Zn", "O", "O", "O", "O", "Zn", "Zn", "Eu", "Eu", "Eu", "O", "Eu", "Zn", "Zn", "O", "O", "Eu", "Zn", "Zn", "Zn", "Eu", "Eu", "Eu", "Eu", "Eu", "O", "O", "Eu", "Eu", "Eu", "Eu", "Eu", "Eu"], "cartesian_positions_angstrom": [[-1.704, 7.224, -12.159], [-3.02, 4.307, -13.414], [0.685, 3.004, -12.362], [-1.806, 5.117, -11.006], [-6.829, 5.32, -10.212], [-3.096, 6.068, -9.363], [1.464, 3.513, -9.473], [-9.894, 5.208, -9.592], [-0.05, 5.606, -9.427], [-4.898, 7.528, -9.4], [-1.506, 1.858, -9.236], [-1.613, 7.993, -9.402], [-6.492, 5.245, -7.732], [-3.236, 5.223, -7.596], [-6.47, 8.351, -7.552], [-0.019, 3.154, -7.542], [-3.244, 8.395, -7.524], [-3.241, 3.181, -7.579], [-6.329, 10.318, -7.572], [-0.115, 5.179, -7.478], [-4.863, 5.828, -6.611], [1.642, 5.853, -6.713], [-1.654, 5.852, -6.532], [-8.079, 5.791, -6.564], [-8.076, 7.754, -6.516], [-1.652, 2.638, -6.454], [-4.838, 7.812, -6.454], [-1.65, 7.853, -6.46], [-1.627, 5.251, -4.649], [-1.621, 3.265, -4.655], [1.63, 5.252, -4.738], [1.616, 3.267, -4.703], [-4.863, 5.262, -4.712], [-4.852, 3.273, -4.652], [-8.089, 5.237, -4.671], [-4.86, 8.482, -4.649], [-3.239, 2.62, -3.74], [0.0, 5.866, -3.74], [0.0, 2.62, -3.74], [0.0, 0.64, -3.74], [-3.239, 7.846, -3.74], [-3.239, 5.866, -3.74], [-6.478, 7.846, -3.74], [-6.478, 5.866, -3.74], [0.0, 5.233, -1.87], [0.0, 3.253, -1.87], [0.0, 0.008, -1.87], [-6.478, 8.479, -1.87], [-3.239, 5.233, -1.87], [-3.239, 3.253, -1.87], [-6.478, 5.233, -1.87], [-3.239, 8.479, -1.87], [-1.619, 2.62, -0.935], [1.619, 5.866, -0.935], [1.619, 2.62, -0.935], [-8.097, 5.866, -0.935], [-4.858, 2.62, -0.935], [-1.619, 5.866, -0.935], [-4.858, 7.846, -0.935], [-4.858, 5.866, -0.935], [1.619, 5.233, 0.935], [1.619, 3.253, 0.935], [-8.097, 5.233, 0.935], [-4.858, 8.479, 0.935], [-1.619, 5.233, 0.935], [-1.619, 3.253, 0.935], [-4.858, 5.233, 0.935], [-4.858, 3.253, 0.935], [0.0, 2.62, 1.87], [0.0, 0.64, 1.87], [-6.478, 7.846, 1.87], [-6.478, 5.866, 1.87], [-3.239, 2.62, 1.87], [0.0, 5.866, 1.87], [-3.239, 7.846, 1.87], [-3.239, 5.866, 1.87], [0.0, 0.008, 3.74], [-6.478, 8.479, 3.74], [-6.478, 5.233, 3.74], [-3.239, 8.479, 3.74], [0.0, 5.233, 3.74], [0.0, 3.253, 3.74], [-3.239, 5.233, 3.74], [-3.239, 3.253, 3.74], [1.619, 2.608, 4.663], [-8.092, 5.858, 4.666], [-4.859, 7.852, 4.682], [-4.858, 5.87, 4.664], [-1.621, 2.637, 4.685], [1.613, 5.886, 4.637], [-4.855, 2.634, 4.69], [-1.617, 5.878, 4.658], [1.59, 5.217, 6.473], [-1.597, 5.249, 6.515], [-4.851, 5.233, 6.526], [-8.067, 5.235, 6.539], [1.618, 3.247, 6.526], [-4.863, 8.479, 6.559], [-4.821, 3.251, 6.572], [-1.622, 3.272, 6.558], [-3.22, 5.901, 7.421], [-0.027, 0.664, 7.345], [-3.236, 7.893, 7.497], [-6.451, 5.85, 7.487], [0.006, 2.634, 7.485], [0.015, 5.872, 7.476], [-6.492, 7.824, 7.486], [-3.205, 2.63, 7.547], [-3.186, 5.232, 9.217], [3.119, 5.234, 9.139], [-3.178, 8.489, 9.368], [0.042, 5.169, 9.301], [-6.411, 5.262, 9.397], [-6.608, 8.49, 9.332], [0.023, 3.204, 9.36], [-3.177, 3.236, 9.458], [-1.63, 7.741, 10.239], [-4.746, 5.748, 10.343], [-8.176, 5.763, 10.104], [-1.597, 5.75, 10.322], [1.614, 5.841, 10.364], [-8.11, 7.831, 10.455], [-1.507, 2.735, 10.534], [-4.935, 8.009, 10.843], [-3.575, 4.727, 12.113], [0.238, 0.399, 12.024], [-1.546, 7.991, 12.235], [-0.032, 6.013, 12.268], [1.723, 2.88, 13.041], [-1.009, 3.064, 13.058], [-4.97, 9.177, 13.07], [1.986, 6.331, 13.826], [-3.057, 8.279, 13.971], [-6.202, 6.545, 14.143], [-1.769, 4.939, 14.743], [0.502, 3.797, 15.059], [-9.396, 4.75, 15.05], [-2.608, 1.908, 15.555], [-7.624, 7.168, 17.18], [-1.031, 4.327, 17.722], [-4.243, 5.582, 16.564], [-8.855, 5.225, 17.303], [-2.089, 2.279, 17.814], [-1.054, 0.34, 18.573], [-3.743, 2.498, 19.391], [-7.575, 3.692, 18.491], [0.107, 3.258, 20.734], [-2.741, 5.414, 20.648], [-6.568, 6.256, 21.458]]}}, {"contact_face": "(110)", "contact_strains_percent": [3.0, -6.0], "area_angstrom2": 67.7, "formula": "Eu26O70Zn66", "electron_barrier_eV": -0.13, "hole_barrier_eV": 2.63, "interface_energy_J_per_m2": -3.73, "rough_electron_barriers_at_the_semiconductors_upper_and_lower_faces_from_the_field_in_its_middle_eV": [-0.35, 0.09], "k_mesh": [4, 4, 1], "largest_force_eV_per_angstrom": 0.058, "relaxation_settled": true, "thickest_mixed_layer_angstrom": 5.3, "contact_atoms": 26, "contact_atoms_over_3.6_angstrom_from_the_semiconductors": 4, "structure_from_the_learned_potential": {"lattice_angstrom": [[-6.478, 0.0, 0.0], [-3.239, -10.451, 0.0], [-3.4, 4.657, 40.815]], "species": ["O", "O", "O", "O", "Eu", "O", "Eu", "Eu", "Eu", "O", "O", "Eu", "O", "Zn", "Zn", "Zn", "O", "O", "Zn", "Zn", "Zn", "Zn", "Zn", "O", "Zn", "Zn", "O", "Zn", "O", "O", "O", "O", "O", "O", "Zn", "Zn", "Zn", "Zn", "Zn", "O", "Zn", "O", "Zn", "O", "Zn", "O", "Zn", "O", "Zn", "O", "Zn", "O", "Zn", "O", "Zn", "O", "Zn", "O", "Zn", "O", "Zn", "O", "Zn", "O", "Zn", "O", "Zn", "O", "Zn", "O", "Zn", "O", "Zn", "O", "Zn", "O", "Zn", "O", "Zn", "O", "Zn", "O", "Zn", "O", "Zn", "O", "Zn", "O", "Zn", "O", "Zn", "O", "Zn", "O", "Zn", "O", "Zn", "O", "Zn", "O", "Zn", "O", "Zn", "Zn", "Zn", "Zn", "O", "O", "O", "O", "O", "O", "Zn", "Zn", "Zn", "O", "O", "Zn", "Zn", "Zn", "Zn", "Zn", "O", "O", "O", "O", "Zn", "Zn", "O", "O", "O", "O", "Zn", "Zn", "Eu", "Eu", "O", "Eu", "Eu", "O", "Zn", "Eu", "Zn", "Eu", "Zn", "O", "O", "Eu", "Eu", "Eu", "Eu", "Eu", "Eu", "Eu", "Eu", "Eu", "Eu", "Eu", "Eu", "Eu", "Eu", "Eu"], "cartesian_positions_angstrom": [[-0.574, -2.43, -14.714], [-3.754, -8.723, -14.356], [-6.993, -6.827, -14.528], [-3.478, -0.305, -13.699], [-1.595, -2.449, -12.504], [-0.547, -0.516, -11.719], [-4.934, -9.01, -12.233], [-7.842, -6.632, -12.251], [-4.665, -0.515, -11.355], [-7.345, -4.486, -11.686], [-5.855, -7.159, -11.096], [-4.987, -4.858, -10.971], [-4.752, -2.529, -10.185], [-1.306, -0.603, -9.838], [-9.347, -9.124, -9.447], [-7.763, -4.378, -9.774], [-6.32, -9.926, -9.62], [-3.118, -4.936, -9.343], [-6.698, -7.946, -9.503], [-3.001, -2.445, -9.314], [-2.643, -6.818, -9.323], [-6.271, -2.716, -9.005], [-6.51, -5.165, -7.683], [-6.469, -7.222, -7.649], [-3.243, 0.024, -7.599], [-6.521, -0.018, -7.502], [-3.239, -1.996, -7.428], [-3.281, -5.15, -7.295], [-6.432, -1.955, -7.256], [-3.22, -7.16, -7.446], [-8.08, -9.816, -6.6], [-4.901, -9.818, -6.564], [-4.95, -4.602, -6.539], [-1.599, -4.603, -6.517], [-4.881, -7.833, -6.605], [-1.622, -2.624, -6.464], [-8.046, -7.833, -6.552], [-4.803, -2.624, -6.419], [-1.611, -5.236, -4.642], [-8.09, -7.216, -4.698], [-4.87, -5.248, -4.644], [-4.861, -7.222, -4.723], [-8.093, -10.413, -4.684], [-4.849, -1.942, -4.617], [-4.864, -10.425, -4.671], [-1.623, -1.956, -4.642], [-3.239, -7.831, -3.74], [-3.239, -9.811, -3.74], [-6.478, -7.831, -3.74], [-6.478, -9.811, -3.74], [-6.478, -2.605, -3.74], [-6.478, -4.585, -3.74], [-3.239, -2.605, -3.74], [-3.239, -4.585, -3.74], [-6.478, -5.218, -1.87], [-6.478, -7.198, -1.87], [-3.239, -5.218, -1.87], [-3.239, -7.198, -1.87], [-6.478, -10.444, -1.87], [-3.239, -1.973, -1.87], [-3.239, -10.444, -1.87], [-6.478, -1.973, -1.87], [-8.097, -7.831, -0.935], [-8.097, -9.811, -0.935], [-4.858, -7.831, -0.935], [-4.858, -9.811, -0.935], [-4.858, -2.605, -0.935], [-4.858, -4.585, -0.935], [-1.619, -2.605, -0.935], [-1.619, -4.585, -0.935], [-4.858, -5.218, 0.935], [-4.858, -7.198, 0.935], [-1.619, -5.218, 0.935], [-8.097, -7.198, 0.935], [-4.858, -10.444, 0.935], [-1.619, -1.973, 0.935], [-8.097, -10.444, 0.935], [-4.858, -1.973, 0.935], [-6.478, -7.831, 1.87], [-6.478, -9.811, 1.87], [-3.239, -7.831, 1.87], [-3.239, -9.811, 1.87], [-3.239, -2.605, 1.87], [-3.239, -4.585, 1.87], [-6.478, -2.605, 1.87], [-6.478, -4.585, 1.87], [-3.239, -5.218, 3.74], [-3.239, -7.198, 3.74], [-6.478, -5.218, 3.74], [-6.478, -7.198, 3.74], [-3.239, -10.444, 3.74], [-6.478, -1.973, 3.74], [-6.478, -10.444, 3.74], [-3.239, -1.973, 3.74], [-4.859, -7.847, 4.626], [-4.858, -9.822, 4.703], [-8.096, -7.85, 4.615], [-8.097, -9.824, 4.706], [-1.616, -2.596, 4.67], [-1.619, -4.578, 4.658], [-4.862, -2.597, 4.672], [-4.859, -4.58, 4.661], [-4.862, -5.243, 6.482], [-8.091, -5.231, 6.482], [-1.615, -0.032, 6.538], [-4.857, -0.03, 6.543], [-4.861, -7.231, 6.529], [-8.089, -7.219, 6.51], [-4.872, -2.0, 6.589], [-1.597, -2.003, 6.587], [-3.24, -4.614, 7.4], [-6.475, -4.597, 7.416], [-3.222, -7.89, 7.351], [-6.491, -7.876, 7.382], [-3.234, -2.632, 7.479], [-6.469, -9.853, 7.526], [-3.242, -9.87, 7.541], [-6.474, -2.614, 7.568], [-3.239, -5.13, 9.229], [-6.45, -0.272, 9.312], [-3.252, -0.26, 9.285], [-6.473, -5.104, 9.244], [-3.231, -7.177, 9.265], [-6.479, -7.179, 9.322], [-3.224, -2.192, 9.406], [-6.47, -2.212, 9.561], [-4.842, -8.049, 9.749], [-8.116, -7.977, 10.007], [-8.09, -9.96, 10.285], [-4.841, -9.888, 10.321], [-1.621, -4.811, 10.374], [-4.855, -4.837, 10.398], [-1.674, -2.717, 10.688], [-4.777, -2.719, 10.686], [-6.495, -5.96, 12.005], [-3.216, -5.779, 12.08], [-8.125, -7.697, 11.993], [-3.227, -9.507, 12.235], [-6.468, -9.516, 12.159], [-4.84, -7.666, 12.644], [-3.205, -2.252, 12.777], [-6.155, -2.861, 14.212], [-2.804, -3.633, 14.702], [-4.803, -7.305, 15.12], [-7.887, -5.465, 15.295], [-5.392, -2.54, 16.479], [-4.972, -6.897, 17.476], [-4.268, -4.555, 17.439], [-7.211, -6.797, 18.131], [-4.14, -8.78, 18.608], [-4.015, -0.699, 16.113], [-7.298, -2.45, 17.753], [-4.061, -5.854, 21.632], [-7.315, -7.978, 22.011], [-0.898, 0.258, 22.329], [-4.084, -1.302, 20.422], [-7.31, -3.736, 21.658], [-4.882, -8.025, 25.896], [-4.528, 0.02, 25.266], [-8.107, -2.08, 25.661], [-4.904, -4.245, 25.706], [-8.159, -6.089, 25.504]]}, "structure_relaxed_in_r2scan": {"lattice_angstrom": [[-6.478, 0.0, 0.0], [-3.239, -10.451, 0.0], [-2.985, 4.841, 39.451]], "species": ["O", "O", "O", "O", "Eu", "O", "Eu", "Eu", "Eu", "O", "O", "Eu", "O", "Zn", "Zn", "Zn", "O", "O", "Zn", "Zn", "Zn", "Zn", "Zn", "O", "Zn", "Zn", "O", "Zn", "O", "O", "O", "O", "O", "O", "Zn", "Zn", "Zn", "Zn", "Zn", "O", "Zn", "O", "Zn", "O", "Zn", "O", "Zn", "O", "Zn", "O", "Zn", "O", "Zn", "O", "Zn", "O", "Zn", "O", "Zn", "O", "Zn", "O", "Zn", "O", "Zn", "O", "Zn", "O", "Zn", "O", "Zn", "O", "Zn", "O", "Zn", "O", "Zn", "O", "Zn", "O", "Zn", "O", "Zn", "O", "Zn", "O", "Zn", "O", "Zn", "O", "Zn", "O", "Zn", "O", "Zn", "O", "Zn", "O", "Zn", "O", "Zn", "O", "Zn", "Zn", "Zn", "Zn", "O", "O", "O", "O", "O", "O", "Zn", "Zn", "Zn", "O", "O", "Zn", "Zn", "Zn", "Zn", "Zn", "O", "O", "O", "O", "Zn", "Zn", "O", "O", "O", "O", "Zn", "Zn", "Eu", "Eu", "O", "Eu", "Eu", "O", "Zn", "Eu", "Zn", "Eu", "Zn", "O", "O", "Eu", "Eu", "Eu", "Eu", "Eu", "Eu", "Eu", "Eu", "Eu", "Eu", "Eu", "Eu", "Eu", "Eu", "Eu"], "cartesian_positions_angstrom": [[-1.019, -2.693, -14.648], [-4.294, -8.962, -14.434], [-7.419, -6.975, -14.378], [-4.098, -0.647, -13.815], [-1.668, -2.704, -12.362], [-0.748, -0.68, -11.842], [-4.773, -8.951, -12.112], [-7.84, -6.757, -12.08], [-4.811, -0.635, -11.446], [-7.253, -4.624, -11.623], [-5.828, -7.184, -11.068], [-4.934, -4.943, -10.933], [-4.816, -2.585, -10.234], [-1.396, -0.578, -9.854], [-9.333, -8.989, -9.812], [-7.675, -4.608, -9.682], [-6.377, -9.926, -9.664], [-3.173, -4.82, -9.283], [-6.633, -7.922, -9.399], [-3.014, -2.599, -9.323], [-2.456, -6.755, -9.146], [-6.43, -2.657, -9.082], [-6.509, -5.161, -7.59], [-6.399, -7.199, -7.539], [-3.237, 0.02, -7.646], [-6.475, 0.072, -7.669], [-3.232, -1.99, -7.462], [-3.287, -5.07, -7.251], [-6.424, -1.885, -7.308], [-3.184, -7.062, -7.349], [-8.077, -9.809, -6.638], [-4.867, -9.82, -6.617], [-4.969, -4.54, -6.507], [-1.598, -4.532, -6.469], [-4.811, -7.84, -6.576], [-1.595, -2.549, -6.485], [-8.02, -7.829, -6.542], [-4.819, -2.556, -6.459], [-1.611, -5.234, -4.644], [-8.086, -7.211, -4.673], [-4.873, -5.241, -4.651], [-4.856, -7.213, -4.685], [-8.097, -10.405, -4.722], [-4.85, -1.934, -4.618], [-4.859, -10.41, -4.717], [-1.622, -1.938, -4.631], [-3.239, -7.831, -3.74], [-3.239, -9.811, -3.74], [-6.478, -7.831, -3.74], [-6.478, -9.811, -3.74], [-6.478, -2.605, -3.74], [-6.478, -4.585, -3.74], [-3.239, -2.605, -3.74], [-3.239, -4.585, -3.74], [-6.478, -5.218, -1.87], [-6.478, -7.198, -1.87], [-3.239, -5.218, -1.87], [-3.239, -7.198, -1.87], [-6.478, -10.444, -1.87], [-3.239, -1.973, -1.87], [-3.239, -10.444, -1.87], [-6.478, -1.973, -1.87], [-8.097, -7.831, -0.935], [-8.097, -9.811, -0.935], [-4.858, -7.831, -0.935], [-4.858, -9.811, -0.935], [-4.858, -2.605, -0.935], [-4.858, -4.585, -0.935], [-1.619, -2.605, -0.935], [-1.619, -4.585, -0.935], [-4.858, -5.218, 0.935], [-4.858, -7.198, 0.935], [-1.619, -5.218, 0.935], [-8.097, -7.198, 0.935], [-4.858, -10.444, 0.935], [-1.619, -1.973, 0.935], [-8.097, -10.444, 0.935], [-4.858, -1.973, 0.935], [-6.478, -7.831, 1.87], [-6.478, -9.811, 1.87], [-3.239, -7.831, 1.87], [-3.239, -9.811, 1.87], [-3.239, -2.605, 1.87], [-3.239, -4.585, 1.87], [-6.478, -2.605, 1.87], [-6.478, -4.585, 1.87], [-3.239, -5.218, 3.74], [-3.239, -7.198, 3.74], [-6.478, -5.218, 3.74], [-6.478, -7.198, 3.74], [-3.239, -10.444, 3.74], [-6.478, -1.973, 3.74], [-6.478, -10.444, 3.74], [-3.239, -1.973, 3.74], [-4.859, -7.847, 4.65], [-4.857, -9.826, 4.713], [-8.096, -7.845, 4.656], [-8.097, -9.825, 4.716], [-1.617, -2.591, 4.698], [-1.619, -4.579, 4.662], [-4.86, -2.589, 4.698], [-4.858, -4.576, 4.659], [-4.859, -5.234, 6.495], [-8.091, -5.235, 6.499], [-1.613, -0.02, 6.576], [-4.853, -0.015, 6.582], [-4.858, -7.223, 6.537], [-8.09, -7.226, 6.549], [-4.863, -1.988, 6.596], [-1.602, -1.992, 6.596], [-3.238, -4.588, 7.41], [-6.473, -4.576, 7.42], [-3.241, -7.894, 7.422], [-6.468, -7.873, 7.447], [-3.233, -2.597, 7.547], [-6.468, -9.852, 7.575], [-3.238, -9.873, 7.589], [-6.471, -2.583, 7.602], [-3.235, -5.136, 9.231], [-6.468, -0.2, 9.418], [-3.225, -0.191, 9.388], [-6.468, -5.104, 9.246], [-3.25, -7.17, 9.292], [-6.453, -7.158, 9.338], [-3.223, -2.134, 9.459], [-6.457, -2.156, 9.565], [-4.837, -7.859, 10.117], [-8.103, -7.894, 10.046], [-8.086, -9.867, 10.377], [-4.84, -9.805, 10.434], [-1.62, -4.797, 10.377], [-4.848, -4.836, 10.401], [-1.634, -2.662, 10.742], [-4.795, -2.689, 10.739], [-6.518, -5.798, 12.066], [-3.205, -5.583, 12.12], [-8.118, -7.562, 12.029], [-3.198, -9.377, 12.325], [-6.489, -9.447, 12.269], [-4.833, -7.534, 12.378], [-3.204, -2.22, 12.802], [-6.247, -2.707, 14.118], [-2.788, -3.602, 14.766], [-4.805, -7.131, 15.022], [-7.828, -5.531, 15.092], [-5.556, -2.358, 16.353], [-4.995, -6.696, 17.325], [-4.425, -4.312, 17.267], [-7.217, -6.515, 17.984], [-4.156, -8.639, 18.218], [-4.081, -0.611, 16.05], [-7.416, -2.274, 17.672], [-4.128, -6.09, 20.96], [-7.352, -8.178, 21.399], [-0.897, 0.101, 21.407], [-4.099, -1.637, 20.413], [-7.366, -4.078, 21.048], [-4.92, -8.137, 24.612], [-4.745, -0.064, 24.179], [-8.217, -2.13, 24.321], [-4.953, -4.236, 24.632], [-8.285, -6.176, 24.414]]}}], "notes_on_the_results": {"notes": ["in cells 1 and 2 one or more of the contact's atoms have at least four O neighbours, as in their oxide, which the mixed layer's thickness can miss; the barrier is that of this reacted interface", "in cell 1 none of the contact's atoms is clear of the semiconductor's, so the Fermi level is the reacted layer's, which needn't be a metal", "a thin film of so reactive a metal may not keep the strain whose energy is taken out of the interface energy, and that strain energy is worth about 0.03 J/m², or under 1% of the interface energy", "at electron barriers under 0.37 eV the Fermi level is inside r²SCAN's own conduction band, whose electrons may hold the barrier up", "in all of its cells the two crystals have mixed, so the interface isn't abrupt: the barrier there is that of the mixed layer found, and not of the contact's own crystal and face, and the interface energy includes the heat of that reaction, as far as this thin cell and short search let it go", "the search could add or remove atoms at the chemical potentials given, as if from a reservoir, and the interface energy includes what that gained; had the two crystals been their only source, with pure elements left over, the same cells would give −3.11 J/m², or less if those elements reacted in turn", "in cell 1 the thin contact has sheared, changed its structure or lost its order, as most atoms in its middle have left its crystal's sites, and the interface energy includes what that gained", "the learned potential has this contact's own cell up to 8% from r²SCAN's, so its choice of cells is less sure", "the learned potential has no spin; in r²SCAN the moments were started parallel, and some may have turned over; no other start was tried, though another order may lie lower, and the real crystal may be antiferromagnetic or nonmagnetic"]}, "run_times": ["structure search with the learned potential PET-MAD, 2 runs (149 to 162 atoms): 535 to 581 s each on 16 vCPUs (AMD EPYC).", "r²SCAN relaxation in our DFT code, 2 runs (149 to 162 atoms): 2,270 to 4,373 s each on 16 vCPUs (Intel Xeon).", "r²SCAN single point in our DFT code (162 atoms): 926 s on 60 vCPUs (Intel Xeon).", "r²SCAN relaxation of a contact's cell in our DFT code (149 atoms): 147 s on 32 vCPUs (AMD EPYC).", "r²SCAN single point of a contact's cell in our DFT code (149 atoms): 219 s on 60 vCPUs (AMD EPYC).", "r²SCAN single point of the bulk semiconductor in our DFT code (4 atoms): 3 s on 16 vCPUs (AMD EPYC).", "r²SCAN single points of the bulk references in our DFT code, 4 runs (1 to 4 atoms): 3 to 8 s each on 8 vCPUs (AMD EPYC, Intel Xeon).", "r²SCAN relaxation of the bulk contact, strained and unstrained, in our DFT code, 2 runs (1 atoms): 30 to 60 s each on 4 vCPUs (AMD EPYC)."]}